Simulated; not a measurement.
{"formula": "YSc3Ni8", "space_group": "P3m1", "property": "optical response and colour of a metal", "method": {"name": "r²SCAN", "program": "dft", "known_error": "In our tests on 21 metals, its reflectance near 633 nm missed the measured one by 4 percentage points in the median, but by 19 to 28 in copper, TiN and AuAl₂, and in an earlier test by 38 in VN."}, "notes": ["The spectrum is that of independent particles, without local fields or spin–orbit coupling. The free electrons' damping isn't calculated, but taken as 0.1 eV. The transitions between bands are smeared by 0.1 eV, and their lifetimes, which would smooth peaks and dips, are left out.", "A reflectance is a flat surface's at normal incidence, and the colour is that of its mirror reflection in daylight. They and ε are means over polarisations. The film is free-standing and has that mean ε, and the sunlight is AM1.5G. The sphere is far smaller than the wavelength, and a value for a range is a mean over photon energy.", "The lowest plasmon is taken as the first energy at which ε₁ rises through zero with an ε₂ under 2, or under 5 if that zero is sharp. The strongest peak of energy loss can lie far higher. Over 8 eV ε₁ often grazes zero, so the plasmon can be many eV wide, and another zero could have counted. Its energy hasn't been tested against measurement."], "structure": {"cell": {"a": 4.906, "c": 7.984}, "sites": [["Y", "1a", 0, 0, 0], ["Sc", "1a", 0, 0, 0.38], ["Sc", "1b", "1/3", "2/3", 0.4933], ["Sc", "1b", "1/3", "2/3", 0.859], ["Ni", "1c", "2/3", "1/3", 0.4323], ["Ni", "1c", "2/3", "1/3", 0.933], ["Ni", "3d", 0.499, 0.501, 0.1888], ["Ni", "3d", 0.8328, 0.1672, 0.6794]], "relaxed_in": "r²SCAN", "starting_structure": "a calculated one from the Alexandria database"}, "values": {"unscreened_plasma_energy_of_free_electrons_eV": 2.46, "least_unscreened_plasma_energy_over_polarisations_eV": 2.16, "polarisation_of_plasmon_and_onset": "along c", "lowest_plasmon_eV": 9.44, "interband_onset_eV": null, "reflectance_percent": {"450 nm": 58, "550 nm": 62, "633 nm": 61, "650 nm": 62}, "permittivity_at_633_nm": {"ε1": -4.7, "ε2": 25}, "interband_ε2": {"0.5 eV": 109, "0.75 eV": 73, "1 eV": 44, "1.25 eV": 39, "1.5 eV": 33, "2 eV": 25, "3 eV": 13, "5 eV": 7.8}, "plasmonic_quality_−ε1/ε2_at_633_nm": 0.19, "colour_CIELAB": {"L*": 83, "a*": -3, "b*": 3, "C*": 4}, "sunlight_absorbed_by_an_opaque_piece_percent": 36, "daylight_through_a_10_nm_film_percent": 18, "width_of_hyperbolic_range_eV": 0.0, "absorption_of_a_small_sphere_in_water_um2_per_um3": {"400 to 700 nm": 15, "700 to 1350 nm": 4.0}, "mean_interband_ε2_from_800_to_2500_nm": 56}, "ground_state": {"method": "r²SCAN", "program": "dft", "energy_above_hull_meV_per_atom": 27, "magnetic_order": "none"}, "notes_on_the_results": {"notes": ["The free electrons' plasma energy is 2.46 eV (2.2 across c and 3.0 along c). The plasmon is given for light polarised along c, where the crystal conducts best. That polarisation's ε₁ first rises through zero at 0.32 eV, but with an ε₂ of 142 that is too damped to count as a plasmon. The lowest zero that is sharp, or has little loss, is the plasmon at 9.44 eV.", "For light polarised along c, the ε₂ of the transitions between bands is already over 1 at 0.3 eV, the lowest energy that is looked at, so no onset is given. A clear window, in which it stays under 1 just above the plasmon, is looked for only where the plasmon lies under 5 eV.", "At 633 nm, depending on the polarisation, it reflects 60% across c and 63% along c, a contrast of 4 points by the unrounded values.", "The absorption of a small sphere of it in water has no strong, clear peak between 0.5 and 5 eV, but rises to 67 μm² per μm³ by 5 eV. The sphere's plasmon needs ε₁ near −3.5 and a small ε₂.", "From 1.14 eV to 1.36 eV, ε₁ is negative for one polarisation and positive for another, and that is the widest of several such stretches. But to count as hyperbolic it has to be larger in size than ε₂ in both, and no such range is 0.05 eV wide. Within that stretch it comes nearest at 1.24 eV, where ε is 1.5 + 39i across c and −9.1 + 40i along c."]}, "run_times": {"this_property": ["r²SCAN single point with independent-particle optics (12 atoms, 450 k-points, 208 bands, k·p interpolation between the k-points): 3.8 min on 4 vCPUs (AMD EPYC)."]}}